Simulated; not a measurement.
{"formula": "La2Mg4PdCu", "space_group": "Amm2", "property": "Bader charges", "method": {"name": "r²SCAN, with Bader's analysis of the density", "program": "our DFT code", "known_error": "In our tests on over 100 crystals, our DFT code's and VASP's mean charges of an element differed by 0.01 e in the median, and by about 0.3 e at most, in perchlorates, where our DFT code's match a calculation with all the electrons."}, "notes": ["Sites are numbered by element in the order of the structure's list, and are given only where an element's atoms differ by 0.05 e or more.", "A Bader charge is not an oxidation state: in a salt it's usually smaller, and in an alloy it also counts how the atoms share the space.", "Our own script averages the atoms' charges, and gives any maximum of the density on a bond between two like atoms of a non-metal or metalloid to those atoms.", "Electrons between the atoms, as in an electride, count as an atom's unless the density has a maximum there."], "structure": {"cell": {"a": 8.254, "b": 4.426, "c": 10.346}, "sites": [["La", "2a", 0, 0, 0], ["La", "2b", 0.5, 0, 0.1137], ["Mg", "4c", 0.1962, 0, 0.7121], ["Mg", "4c", 0.3056, 0, 0.4031], ["Pd", "2a", 0, 0, 0.28], ["Cu", "2b", 0.5, 0, 0.827]], "relaxed_in": "r²SCAN", "starting_structure": "a calculated one from the Open Quantum Materials Database"}, "values": {"mean_charges_e": {"La": 1.1, "Mg": 0.9, "Pd": -3.1, "Cu": -2.7}, "charges_of_unlike_sites_e": {"La1": 1.15, "La2": 1.05}, "mean_basin_volumes_Å3": {"La": 27.5, "Mg": 13.4, "Pd": 42.4, "Cu": 38.0}}, "ground_state": {"method": "r²SCAN", "program": "our DFT code", "energy_above_hull_meV_per_atom": 0, "magnetic_order": "none"}, "repeats": [{"of": "Bader's analysis", "report": ["The program critic2 divided VASP's r²SCAN density of our DFT code's structure among the atoms by Bader's method.", "Bader charges, in e, as each element's mean: La +1.10, Mg +0.85, Pd −3.00 and Cu −2.59.", "Where an element's atoms differ, their charges by site are: La1 +1.15 and La2 +1.04."]}], "run_times": {"this_property": ["Our DFT code, r²SCAN single point with Bader charges (8 atoms, 480 k-points): 50 s on 4 vCPUs (AMD EPYC)."]}}